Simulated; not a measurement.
{"formula": "Sr2Ca3Pd2", "space_group": "C2/m", "property": "Bader charges", "method": {"name": "r²SCAN, with Bader's analysis of the density", "program": "our DFT code", "known_error": "In our tests on over 100 crystals, our DFT code's and VASP's mean charges of an element differed by 0.01 e in the median, and by about 0.3 e at most, in perchlorates, where our DFT code's match a calculation with all the electrons."}, "notes": ["Sites are numbered by element in the order of the structure's list, and are given only where an element's atoms differ by 0.05 e or more.", "A Bader charge is not an oxidation state: in a salt it's usually smaller, and in an alloy it also counts how the atoms share the space.", "Our own script averages the atoms' charges, and gives any maximum of the density on a bond between two like atoms of a non-metal or metalloid to those atoms.", "Electrons between the atoms, as in an electride, count as an atom's unless the density has a maximum there."], "structure": {"cell": {"a": 12.914, "b": 4.202, "c": 9.302, "beta": 114.77}, "sites": [["Sr", "4i", 0.3358, 0, 0.1999], ["Ca", "2a", 0, 0, 0], ["Ca", "4i", 0.1283, 0, 0.4273], ["Pd", "4i", 0.3352, 0, 0.7718]], "relaxed_in": "r²SCAN", "starting_structure": "a calculated one from the Alexandria database"}, "values": {"mean_charges_e": {"Sr": 1.09, "Ca": 0.91, "Pd": -2.45}, "charges_of_unlike_sites_e": {"Ca1": 0.96, "Ca2": 0.88}, "mean_basin_volumes_Å3": {"Sr": 26.7, "Ca": 24.7, "Pd": 50.7}}, "ground_state": {"method": "r²SCAN", "program": "our DFT code", "energy_above_hull_meV_per_atom": 23, "magnetic_order": "none"}, "run_times": {"this_property": ["Our DFT code, r²SCAN single point with Bader charges (7 atoms, 432 k-points): 11 s on 16 vCPUs (AMD EPYC)."]}}